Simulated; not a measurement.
{"formula": "Cs3Y2I9", "space_group": "P6_3/mmc", "property": "refractive index and optical absorption", "method": {"name": "r²SCAN+rVV10 by independent particles, moved to HSE06's gap, without excitons, local fields, phonons or spin–orbit coupling", "program": "dft", "known_error": "In our tests on 54 crystals with direct gaps over 1.2 eV, it missed the refractive index measured below the gap by 3% on average, while Abbe numbers were about a quarter too high, and absorption near the edge was often only half the measured."}, "notes": ["If p, d or f levels of I form a band edge, spin–orbit coupling mixes them, which can brighten a weak or forbidden transition, though not one that parity forbids, and can shrink the spread between polarisations.", "The onsets share the error of HSE06's gap. In our tests on 150 semiconductors to which it gave 1 to 4 eV, HSE06 missed the measured gap by 0.3 eV on average, and was up to about 1 eV too narrow in ionic ones.", "The remaining notes are on the crystal's structure and ground state.", "The gap of a halide in r²SCAN+rVV10 is typically 25 to 35% too narrow, by our tests.", "With spin–orbit coupling a gap in r²SCAN+rVV10 is usually too narrow, so it needn't be nearer the real one than the gap without."], "caution": "Some of these results are doubtful; see the notes after them.", "values": {"refractive_index_at_long_wavelengths": 1.95, "electronic_permittivity": 3.82, "refractive_index_at_589_nm": 2.03, "refractive_index_at_589_nm_by_polarisation": {"across c": 2.03, "along c": 2.02}, "birefringence_at_long_wavelengths": 0.009, "birefringence_at_589_nm": 0.01, "abbe_number": 17, "onset_of_direct_absorption_at_1_per_μm_eV": 3.72, "onset_above_band_gap_eV": 0.28, "onset_of_direct_absorption_at_10_per_μm_eV": 4.12, "direct_absorption_at_589_nm_per_μm": 0, "efficiency_of_an_ideal_solar_cell_0.5_μm_thick_by_direct_absorption_percent": 0.5}, "structure": {"cell": {"a": 8.358, "c": 21.084}, "sites": [["Cs", "2b", 0, 0, 0.25], ["Cs", "4f", "1/3", "2/3", 0.0711], ["Y", "4f", "1/3", "2/3", 0.6549], ["I", "6h", 0.5006, 0.0012, 0.25], ["I", "12k", 0.1614, 0.3228, 0.5831]], "relaxed_in": "r²SCAN+rVV10", "starting_structure": "a measured one from the Crystallography Open Database"}, "ground_state": {"method": "r²SCAN+rVV10", "program": "dft", "energy_above_hull_meV_per_atom": 1, "magnetic_order": "none"}, "notes_on_the_results": {"notes": ["Every transition is moved up by 0.55 eV, which makes the least direct gap 3.44 eV, as in HSE06. That is also its band gap.", "The transition across r²SCAN+rVV10's least direct gap, at Γ, is forbidden or nearly so: its Kane energy 2|p|²/m is under 0.01 eV. The first transition at that point whose mean Kane energy is 1 eV or more lies 0.37 eV higher.", "Some polarisation reaches 1 per μm at 3.70 eV, and at 3.82 eV all of them do, a spread of 0.12 eV. By axis, it is first reached at 3.70 eV across c and 3.82 eV along c.", "Up to 10 eV, the mean ε₂, smoothed by 0.1 eV, has peaks of 3.5 at 4.8 eV and 5.6 at 7.8 eV.", "Spin–orbit coupling, which is left out, narrows the least direct gap by 0.21 eV, and may move the onsets by as much.", "The remaining notes are on the crystal's structure and ground state.", "The ground state's band edges weren't searched for again with spin–orbit coupling, so its gap with that may be too wide."]}, "run_times": {"this_property": ["HSE06 single point with band energies (28 atoms, 9 k-points, bands at 4 k-points): 44 s on 32 vCPUs (AMD EPYC).", "r²SCAN+rVV10 single point with independent-particle optics (28 atoms, 32 k-points, 430 bands, k·p interpolation between the k-points): 77 s on 16 vCPUs (AMD EPYC).", "r²SCAN+rVV10 single point with independent-particle optics (28 atoms, 32 k-points, 1 k-point for the optics, 98 empty bands): 45 s on 16 vCPUs (AMD EPYC).", "Together these used 56 vCPU-minutes."]}}